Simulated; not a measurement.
{"formula": "SrTiO3", "space_group": "Pm-3m", "property": "point defect", "of": {"defect": "Ni on Ti's site"}, "method": {"name": "r²SCAN supercell at one k-point, searched from several starting structures in PBEsol, corrected for its size, and set against HSE06's band edges, with the energies of the states that are stable or nearly so from a larger supercell of 130 atoms", "program": "VASP 6.6.1, with our DFT code for the band edges and the permittivity, and pydefect 0.10.1 for the correction", "known_error": "Twenty-nine levels of Ti to Cu, nearly all in tetrahedral semiconductors, were 0.2 eV from measured ones on average, but both in gaps of over 3.5 eV were 0.8 too high; formation energies were 0.5 eV off for Schottky and Frenkel pairs, nearly all in halides, and a like calculation of neutral oxygen vacancies was 0.8 eV off; those tests had no larger supercell."}, "notes": ["Charges from 0 to −4 were calculated, in a supercell of 60 atoms whose images lie 9.6 Å apart. There, at one mean-value k-point, away from Γ, VASP relaxed 21 defect structures with PBEsol, and then, with r²SCAN, the best at each charge that the defect held. A relaxation stops, often at its first step in the second functional, once it is predicted to gain under 4 meV more in the first or 8 meV in the second, and that gain is counted. One that runs out of steps may have up to 50 meV left. The size correction (after Kumagai and Oba) uses a static permittivity taken as over 200. In our DFT code's perturbation theory with r²SCAN a polar vibration is imaginary, at 87i cm⁻¹, so the crystal has no static permittivity of its own, and that vibration is taken as real and very soft.", "The remaining notes are on the crystal's structure and ground state.", "The gap in r²SCAN is typically 20 to 30% too narrow, by our tests."], "caution": "Some of these results are doubtful; see the notes after them.", "values": {"host_band_gap_eV": 3.34, "stable_charges": [0, -1, -2], "further_charges_may_be_stable": true, "transition_levels": [{"charges": "0/-1", "above_valence_band_eV": 1.48, "below_conduction_band_eV": 1.86}, {"charges": "-1/-2", "above_valence_band_eV": 1.49, "below_conduction_band_eV": 1.85}], "formation_energy_with_fermi_level_at_valence_band_top_eV": {"0": 0.61, "-1": 2.1, "-2": 3.59}, "formation_energy_with_fermi_level_in_mid_gap_eV": 0.25, "growth_for_these_energies": {"favours_the_defect": "most", "chemical_potentials_from_elements_at_0_K_eV": {"Ni": -1.12, "Ti": -8.63}, "in_equilibrium_with": ["solid SrNiO₃ from our own calculations"]}, "unpaired_electrons": {"0": 0, "-1": 1, "-2": 2}, "capture_of_a_carrier": {"charge_before": -1, "captures": "electron", "zero_phonon_line_eV": 1.85, "relaxation_energy_eV": 0.96, "mean_phonon_energy_meV": 86, "huang_rhys_factor": 11.1, "classical_barrier_to_nonradiative_capture_eV": 0.21, "emission_peak_if_radiative_eV": 0.89, "emission_width_at_300_K_eV": 0.7}}, "structure": {"cell": {"a": 3.907}, "sites": [["Sr", "1a", 0, 0, 0], ["Ti", "1b", 0.5, 0.5, 0.5], ["O", "3c", 0, 0.5, 0.5]], "relaxed_in": "r²SCAN", "starting_structure": "a measured one from the Crystallography Open Database"}, "ground_state": {"method": "r²SCAN", "program": "our DFT code", "energy_above_hull_meV_per_atom": 0, "magnetic_order": "none"}, "notes_on_the_results": {"notes": ["The perfect crystal gains by a distortion that a defect or a carrier set off in another calculation, so it is probably unstable at 0 K, and these numbers are for the undistorted form.", "Aligned by the mean electrostatic potential, HSE06's valence-band top lies 0.70 eV below r²SCAN's, and its conduction-band bottom 0.40 eV above r²SCAN's, whose gap is 2.24 eV with the supercell's settings. Unless it is said below, a deep level stays put while those edges move, so its depth changes by that edge's shift.", "With r²SCAN, VASP also relaxed the states that are stable or nearly so in a larger supercell, of 130 atoms whose images lie 12.4 Å apart, and corrected them likewise. That changed their energies by −0.05 eV at 0, −0.03 eV at −1 and +0.06 eV at −2. The results include those changes, while the structures, the relaxation that follows a capture and any other state's energy are the first cell's. Counting from the valence-band top, the first cell alone gave (0/−2) at 1.43 eV.", "At a charge of −2, with two unpaired electrons and 80% of the atoms' spin on one Ni, it has 6 O at 2.02 Å, where Ti had 6 O at 1.95 Å. At a charge of −1, with one unpaired electron and 73% of the atoms' spin on one Ni, it has 6 O at 1.91 to 2.03 Å, where Ti had 6 O at 1.95 Å. At a charge of 0, it has 6 O at 1.91 Å, where Ti had 6 O at 1.95 Å.", "At a charge of −1 the defect can capture an electron from the conduction-band bottom, which frees 1.85 eV. The atoms then move, by 1.1 amu^½ Å in mass-weighted distance, and give 0.96 eV to phonons, so the emission peaks at 0.89 eV. Of that relaxation, 0.40 eV is the correction for the cell's size, mostly for the ions' polarisation beyond it. The motion and its forces are only those within the cell. By the forces that set off that motion, the phonons' mean energy is 86 meV, and so the Huang–Rhys factor is 11. That makes the band 0.68 eV wide at half its height in the cold, and 0.70 eV at 300 K. The two states' parabolas cross 0.21 eV up, which is the classical barrier to capture without light. Any error in HSE06's gap passes into these energies. Stiff modes rule the phonons' mean energy, so the Huang–Rhys factor is a lower bound. This isn't the light of a transition within Ni's own d or f shells, which wasn't calculated. In our tests in GaN, this method's emission peaks were 0.15 to 0.9 eV too low.", "Where Ni has a partly filled d or f shell, its levels are less sure, since r²SCAN misplaces such a shell. No run was made at a positive charge, since the search stops where PBEsol shows no level of the defect's own for more holes, so such a state isn't ruled out.", "With the Fermi level at the valence-band top, the formation energy is 11.66 eV at a charge of −4. By these runs that charge is never stable, and in a larger cell the defect may not keep it.", "O₂ is taken as no richer than at 1000 K and 1 bar, and all else is at 0 K. With the Fermi level less than 1.54 eV below the conduction-band bottom its energy is below zero, so it would form until it had pushed the Fermi level back.", "The charge −1 is stable by only 0.01 eV, which is within this method's error, so it may not be stable at all. Only the nearest neighbours are listed, so longer bonds may be left out. In such a compound of Ti, HSE06's gap may be too wide as well as too narrow, and the levels' depths err with it. The edges' error also passes into the formation energies of charged states, and of those with a shallow or localised carrier."]}, "run_times": {"this_property": ["Our DFT code, r²SCAN single point (5 atoms, 128 k-points): 6 s on 4 vCPUs (Intel Xeon Platinum 8259CL).", "Our DFT code, HSE06 single point (5 atoms, 128 k-points): 5 s on 16 vCPUs (AMD EPYC).", "Our DFT code, r²SCAN single point with band energies (5 atoms, 500 k-points, bands at 4 k-points): 4 s on 4 vCPUs (AMD EPYC).", "Our DFT code, r²SCAN DFPT Γ-point phonons, permittivity and Born charges with their ground state (5 atoms, 256 k-points, 256-point k-mesh for the density and further k-points of its own for the field's response): 16 s on 4 vCPUs (Intel Xeon 6975P-C).", "pydefect, finite-size charge corrections, 25 runs: 1 to 3 s each on 4 vCPUs, summing to 58 s.", "Its runs, timed or not, include those on the perfect crystal, and any on an element, but not those behind its hull of competing phases."]}}